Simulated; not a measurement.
{"formula": "C16H10CoN12", "space_group": "C2/m", "property": "Bader charges", "method": {"name": "r²SCAN+rVV10, with Bader's analysis of the density", "program": "our DFT code", "known_error": "In our tests on over 100 crystals, our DFT code's and VASP's mean charges of an element differed by 0.01 e in the median, and by about 0.3 e at most, in perchlorates, where our DFT code's match a calculation with all the electrons."}, "notes": ["Sites are numbered by element in the order of the structure's list, and are given only where an element's atoms differ by 0.05 e or more.", "A Bader charge is not an oxidation state: in a salt it's usually smaller, and in an alloy it also counts how the atoms share the space.", "Our own script averages the atoms' charges, and gives any maximum of the density on a bond between two like atoms of a non-metal or metalloid to those atoms.", "The remaining notes are on the crystal's structure and ground state.", "Without a U, the gap in r²SCAN+rVV10 of a compound with moments on an open d shell can be several times too narrow.", "r²SCAN+rVV10 can choose the wrong magnetic order, or give one to a crystal that really has none."], "structure": {"cell": {"a": 16.987, "b": 7.157, "c": 7.893, "beta": 114.91}, "sites": [["Co", "2a", 0, 0, 0], ["C", "4i", 0.1243, 0, 0.5132], ["C", "4i", 0.1651, 0, 0.3919], ["C", "4i", 0.1774, 0, 0.7021], ["C", "4i", 0.256, 0, 0.4617], ["C", "4i", 0.2687, 0, 0.7702], ["C", "4i", 0.3102, 0, 0.6527], ["C", "8j", 0.0458, 0.345, 0.8012], ["N", "4i", 0.1326, 0, 0.2006], ["N", "4i", 0.1968, 0, 0.1513], ["N", "4i", 0.2708, 0, 0.3054], ["N", "4i", 0.4315, 0, 0.2531], ["N", "8j", 0.0274, 0.2027, 0.8461], ["H", "4i", 0.0543, 0, 0.4592], ["H", "4i", 0.1494, 0, 0.8025], ["H", "4i", 0.3068, 0, 0.92], ["H", "4i", 0.3285, 0, 0.2929], ["H", "4i", 0.3802, 0, 0.7055]], "relaxed_in": "r²SCAN+rVV10", "starting_structure": "a measured one from the Crystallography Open Database"}, "values": {"mean_charges_e": {"Co": 1.46, "C": 0.53, "N": -0.97, "H": 0.17}, "charges_of_unlike_sites_e": {"C1": -0.01, "C2": 0.43, "C3": -0.03, "C4": 0.41, "C5": -0.02, "C6": 0.01, "C7": 1.74, "N1": -0.68, "N2": -0.05, "N3": -0.85, "N4": -1.48, "N5": -1.39, "H1": 0.09, "H2": 0.11, "H3": 0.06, "H4": 0.52, "H5": 0.07}, "mean_basin_volumes_Å3": {"Co": 8.9, "C": 10.3, "N": 15.9, "H": 5.7}}, "ground_state": {"method": "r²SCAN+rVV10", "program": "our DFT code", "energy_above_hull_meV_per_atom": 283, "magnetic_order": "antiferromagnetic"}, "notes_on_the_results": {"notes": ["The basins leave out 3% of the cell, where the density is under 0.001 electrons per bohr³.", "The remaining notes are on the crystal's structure and ground state.", "Its volume ends 5% smaller than in the measured structure from which it began. The calculation leaves out thermal and zero-point expansion.", "The spins lie 7.2 Å or more apart and hardly couple, so they would be paramagnetic at all but the lowest temperatures."]}, "run_times": {"this_property": ["Our DFT code, r²SCAN+rVV10 single point with Bader charges (78 atoms, 64 k-points, spin-polarised): 2.2 min on 16 vCPUs (AMD EPYC)."]}}